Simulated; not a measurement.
{"formula": "Pb2SICl", "space_group": "P3m1", "property": "spin–orbit splittings at the band edges", "method": {"name": "r²SCAN with spin–orbit coupling", "program": "dft", "known_error": "In our tests on 11 semiconductors with no atom heavier than tellurium, r²SCAN's split-off energies were typically 5% under the measured ones (in Carrier and Wei, arXiv:cond-mat/0403409), while its gaps are usually too narrow, and its spin splittings have had only one test against measurement (Sakano et al., arXiv:1205.3005)."}, "notes": ["The bands, and so the gap, were made self-consistent with spin–orbit coupling, with no atom moved.", "The ground state's gap with the coupling is from another run, whose band edges were sought in another way.", "Coordinates of k are in the reciprocal axes of the conventional cell.", "The remaining notes are on the crystal's structure and ground state.", "Without spin–orbit coupling, the gap in r²SCAN+rVV10 of a compound of Pb, Bi or Po can be far wider than the real one, as it is in PbTe and Bi₂Te₃.", "With spin–orbit coupling a gap in r²SCAN+rVV10 is usually too narrow, so it needn't be nearer the real one than the gap without."], "values": {"r²SCAN_gap_without_the_coupling_eV": 2.04, "r²SCAN_gap_with_the_coupling_eV": 1.34, "valence_top_at": "H", "conduction_bottom_at": "near k = (0.02, 0.01, 0.5)", "valence_spin_splitting_meV": 28, "conduction_spin_splitting_meV": 66, "conduction_spin_splitting_coefficient_α_eV_Å": 0.82}, "structure": {"cell": {"a": 4.851, "c": 7.911}, "sites": [["Pb", "1a", 0, 0, 0], ["Pb", "1b", "1/3", "2/3", 0.4494], ["S", "1a", 0, 0, 0.3434], ["I", "1c", "2/3", "1/3", 0.7283], ["Cl", "1b", "1/3", "2/3", 0.0697]], "relaxed_in": "r²SCAN+rVV10", "starting_structure": "a calculated one from the Alexandria database"}, "ground_state": {"method": "r²SCAN+rVV10", "program": "dft", "energy_above_hull_meV_per_atom": 76, "magnetic_order": "none"}, "notes_on_the_results": {"notes": ["Without the coupling, the conduction edge at A has three levels within 455 meV. With it, the second pair of levels there lies 1.20 eV higher than the first, and the third 1.63 eV higher. The closest fit to one threefold level has a split-off energy of 1.36 eV. That doesn't count as a value, since levels so far apart may be unrelated, and fit by chance.", "Without the coupling, the valence edge isn't a threefold level that lies clear of the other bands, so it gets no split-off energy.", "Spins at the valence edge: the band's two branches lie 28 meV apart, with their spins along [0 0 1]. The edge is a valley away from the k-points at which time reversal makes them meet, so it has no linear coefficient. Of such points the band comes nearest to the edge at A, 332 meV lower, near which its branches part by 2αk, with α of 0.71 eV Å across [0 0 1] and next to nothing along it.", "Spins at the conduction edge: the band's two branches lie 66 meV apart. The edge lies 0.041 Å⁻¹ from A, where time reversal makes them meet, and 18 meV lower than the band there. Near A they part by 2αk, with a linear coefficient α of 0.82 eV Å across [0 0 1] and next to nothing along it. The spins circle round the point at right angles to k, in Rashba's pattern. Their component along any one axis makes up at most 50% of their squared length, with each direction of k weighted by its splitting squared. Rashba's pattern makes up 100% of the spins' squared length, with the same weights."]}, "run_times": {"this_property": ["r²SCAN single point, 2 runs (5 atoms): 8 s (75 k-points) and 10 s (288 k-points) on 4 vCPUs (Intel Xeon).", "r²SCAN single point with band energies, 2 runs (5 atoms, 75 k-points): 9 s (bands at 15 k-points) and 20 s (bands at 69 k-points) on 4 vCPUs (Intel Xeon).", "r²SCAN+SOC single point with band energies (5 atoms, 75 k-points, with a search for the band edges over many further k-points): 14 s on 16 vCPUs (Intel Xeon).", "Together these used 6.9 vCPU-minutes."]}}